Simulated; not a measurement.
{"formula": "LaZn", "space_group": "Pm-3m", "property": "surface energy and work function", "of": {"face": "(1 1 1)", "terminations": ["Zn, with La at 1.08 Å beneath it as cut", "La, with Zn at 1.08 Å beneath it as cut"]}, "method": {"name": "r²SCAN on a slab", "program": "dft", "known_error": "In our r²SCAN tests, work functions were 0.2 eV too low on average and up to 0.7 (37 faces of 16 crystals), and five elements' mean surface energies within 21% of measurement; compounds' are untested."}, "notes": ["The surface stress is rough: in our test on one face of a metal, it went from 0.8 to 1.9 N/m with the mesh and the thickness.", "The cut breaks 24.6 La–Zn (3.25 Å) and 12.3 La–La (3.75 Å) bonds per nm², for the two new faces together.", "The slab's two sides differ, so its energy and stress are their means, and any pair of numbers is in the order of the terminations.", "The slab is bare and stoichiometric. A learned potential (PET-OMat) chose its cut and starting positions, from which r²SCAN relaxed it, with its middle held. A reconstruction may have been missed, and no other thickness was tried."], "values": {"mean_surface_energy_J_per_m2": 1.01, "work_function_eV": [3.35, 2.39], "mean_tensile_surface_stress_averaged_over_directions_N_per_m": 0.8, "outer_atoms_move_out_from_slab_middle_A": [{"Zn": -0.42}, {"La": -0.14}]}, "structure": {"cell": {"a": 3.753}, "sites": [["La", "1a", 0, 0, 0], ["Zn", "1b", 0.5, 0.5, 0.5]], "relaxed_in": "r²SCAN", "starting_structure": "a measured one from the Crystallography Open Database", "slab": {"atoms": 14, "thickness_A": 15.2, "surface_cell": {"a": 5.31, "b": 5.31, "gamma": 60.0}}}, "ground_state": {"method": "r²SCAN", "program": "dft", "energy_above_hull_meV_per_atom": 0, "magnetic_order": "none"}, "notes_on_the_results": {"notes": ["Another cut of this face gives 0.98 J/m²."]}, "run_times": {"this_property": ["The learned potential PET-OMat, first guess at the structure, which DFT may not use (2 atoms): 8 s on 4 vCPUs (AMD EPYC).", "The learned potential PET-OMat, screening and relaxations of candidate slabs, 3 runs (at most 112 atoms): from 15 s (1 face) to 55 s (8 faces) on 16 vCPUs (AMD EPYC), summing to 86 s.", "r²SCAN relaxation in a fixed cell, 3 runs (cell with vacuum): from 14 s (12 atoms, 70 k-points, 4 steps) to 37 s (28 atoms, 28 k-points, 4 steps) on 16 vCPUs, summing to 78 s.", "r²SCAN relaxation in a fixed cell (8 atoms, 100 k-points, cell with vacuum, 4 steps): 24 s on 4 vCPUs (AMD EPYC).", "r²SCAN single point, 3 runs (cell with vacuum): from 22 s (14 atoms, 121 k-points) to 50 s (28 atoms, 66 k-points) on 16 vCPUs, summing to 1.8 min.", "r²SCAN single point, 5 runs: from 11 s (2 atoms, 4,050 k-points) to 50 s (4 atoms, 1,980 k-points) on 4 vCPUs (AMD EPYC), summing to 2.1 min.", "Together these used 83 vCPU-minutes.", "These runs were for 4 cuts of its faces together."]}}